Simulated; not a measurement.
{"formula": "C3H19NNa2O12P2", "space_group": "P-1", "property": "relaxed structure and formation energy", "method": {"name": "r²SCAN+rVV10", "program": "dft", "known_error": "On molecular and organic crystals with hydrogen in our tests, none with a Hubbard U, it put 14 formation energies 0.1 eV per atom below their measured enthalpies, and made volumes 5% too small, on average. Its competing phases and elements may have used any of our builds. Put on one zero, their energies agreed within 0.13 meV per atom in nine of ten, but about one magnetic run in fifty ended in another state."}, "notes": ["The hull is built from a list of measured and predicted phases of these elements, in the same method. Most of those were relaxed by a learned potential and then loosely by DFT, which in a few left the potential's cell as it was.", "The formation energy leaves out zero-point energy, which matters with so much hydrogen, and in our tests those of compounds rich in N–H bonds lay 0.06 to 0.19 eV per atom below their measured enthalpies.", "An organic compound can lie far above the hull and still keep, since its bonds change only over high barriers.", "The groups are judged by their atoms' distances, and leave out bonds to metals.", "A label such as Na1 counts that element's sites, in the structure's order.", "Our list of phases has no other structure of this formula, so none was compared.", "The gap in r²SCAN+rVV10 is typically 20 to 30% too narrow, by our tests."], "values": {"formation_energy_eV_per_atom": -1.143, "energy_above_hull_meV_per_atom": 73, "cohesive_energy_eV_per_atom": 4.11, "band_gap_eV": 5.07, "gap_is_direct": false, "least_direct_gap_eV": 5.12, "density_g_per_cm3": 1.92, "volume_Å3_per_atom": 8.17, "magnetic_order": "none", "covalent_groups_of_non_metals_per_formula_unit": {"C3H9NO7P2": 1, "H2O": 5}, "dimensions_of_bonding": 1, "is_polar": false, "nearest_neighbours_Å": {"O–H": 0.98, "N–H": 1.03, "C–H": 1.09, "C–O": 1.44, "P–O": 1.49, "Na–O": 2.25}, "neighbours": {"Na1": "6 O (5 at 2.26 to 2.42 and 1 at 2.80 Å)", "Na2": "6 O at 2.25 to 2.64 Å [NaO₆ octahedron, uneven bonds, angles 80 to 109°]", "C1": "2 H at 1.09 Å (108° apart), 1 N at 1.49 Å and 1 C at 1.52 Å (N–C–C 109°)", "C2": "2 H at 1.09 Å (106° apart) and 2 C at 1.52 and 1.53 Å (C–C–C 116°)", "C3": "1 O at 1.44 Å, 1 C at 1.53 Å (O–C–C 113°) and 2 P at 1.84 and 1.87 Å", "P1 and P2": "3 O at 1.49 to 1.61 Å and 1 C at 1.84 to 1.87 Å", "O1, O7 and O10": "2 H at 0.98 to 0.99 Å (105° apart) and 1 Na at 2.37 to 2.64 Å", "O2": "2 H at 0.98 Å (106° apart) and 2 Na at 2.28 and 2.42 Å (Na–O–Na 89°)", "O3, O4 and O9": "1 P at 1.52 to 1.53 Å and 1 Na at 2.26 to 2.35 Å", "O5": "2 H at 0.98 and 0.99 Å (107° apart)", "O6": "1 P at 1.54 Å", "O8": "1 H at 0.99 Å, 1 C at 1.44 Å and 1 Na at 2.80 Å", "O11": "1 P at 1.49 Å and 2 Na at 2.25 and 2.34 Å", "O12": "1 H at 0.99 Å, 1 P at 1.61 Å and 1 Na at 2.40 Å", "N": "3 H (1 at 1.03 and 2 at 1.05 Å) and 1 C at 1.49 Å", "H1, H3, H15, H18 and H19": "1 O at 0.98 to 0.99 Å, facing 1 O at 1.68 to 1.73 Å (O–H···O 168 to 174°)", "H2 and H10": "1 N at 1.05 Å, facing 1 O at 1.68 to 1.74 Å (N–H···O 173 to 175°)", "H4, H8, H11 and H17": "1 C at 1.09 Å", "H5, H7, H9, H12, H13, H14 and H16": "1 O at 0.98 to 0.99 Å, facing 1 O at 1.76 to 1.86 Å (O–H···O 161 to 176°)", "H6": "1 N at 1.03 Å, facing 1 O at 1.83 Å (N–H···O 152°)"}, "shortest_distances_of_other_pairs_Å": {"Na–Na": 3.29}, "lowest_mixture_of_other_formulas": [{"formula": "Na2HPO4·7H2O", "space_group": "P2_1/c", "share_of_atoms": 0.372, "formation_energy_eV_per_atom": -1.386, "structure_is_from": "the Materials Project"}, {"formula": "(NH4)2HPO4", "space_group": "P2_1/c", "share_of_atoms": 0.205, "formation_energy_eV_per_atom": -1.097, "structure_is_from": "the Materials Project"}, {"formula": "NaH2PO4", "space_group": "P2_1/c", "share_of_atoms": 0.154, "formation_energy_eV_per_atom": -1.955, "structure_is_from": "the Materials Project"}, {"formula": "CH4", "space_group": "I-43m", "share_of_atoms": 0.128, "formation_energy_eV_per_atom": -0.258, "structure_is_from": "the Materials Project"}, {"formula": "NaH2PO4·2H2O", "space_group": "P2_12_12_1", "share_of_atoms": 0.09, "formation_energy_eV_per_atom": -1.575, "structure_is_from": "the Materials Project"}, {"formula": "C", "share_of_atoms": 0.051}], "energy_above_that_mixture_meV_per_atom": 73}, "measured": ["Measured at an unlisted temperature: a = 5.959 Å, b = 10.901 Å, c = 11.290 Å, α = 113.70°, β = 93.16° and γ = 91.96° (Vega et al., Acta Crystallographica C, 2002; COD 2012514). The relaxed volume is 4.8% smaller. In the measured cell, the relaxed fractional coordinates put every atom but H within 0.11 Å of its measured place, and every H within 0.25 Å. A measured place of H is often rough, above all where it was found with X-rays, which hardly see H and put it too near the atom that it is bonded to.", "Measured: volume 8.58 Å³/atom (293 K, diffraction)."], "structure": {"cell": {"a": 5.867, "b": 10.768, "c": 11.073, "alpha": 113.9, "beta": 93.5, "gamma": 91.96}, "sites": [["Na", "2i", 0.0993, 0.3347, 0.1264], ["Na", "2i", 0.3131, 0.1493, 0.8465], ["C", "2i", 0.2273, 0.7599, 0.5393], ["C", "2i", 0.2357, 0.6436, 0.5842], ["C", "2i", 0.4239, 0.6589, 0.692], ["P", "2i", 0.3986, 0.5067, 0.7324], ["P", "2i", 0.4167, 0.8157, 0.8442], ["O", "2i", 0.0758, 0.9777, 0.1468], ["O", "2i", 0.0824, 0.3268, 0.9041], ["O", "2i", 0.1751, 0.8351, 0.8875], ["O", "2i", 0.2212, 0.535, 0.8335], ["O", "2i", 0.2244, 0.9488, 0.3756], ["O", "2i", 0.3222, 0.3818, 0.6028], ["O", "2i", 0.3426, 0.1368, 0.6279], ["O", "2i", 0.3503, 0.3317, 0.3486], ["O", "2i", 0.3636, 0.5119, 0.2159], ["O", "2i", 0.378, 0.6849, 0.1004], ["O", "2i", 0.3931, 0.1854, 0.0603], ["O", "2i", 0.4758, 0.9343, 0.7956], ["N", "2i", 0.1202, 0.7069, 0.4012], ["H", "2i", -0.0118, 0.0518, 0.1389], ["H", "2i", 0.0464, 0.3343, 0.6042], ["H", "2i", 0.0857, 0.6812, 0.1078], ["H", "2i", 0.0694, 0.6273, 0.617], ["H", "2i", 0.1137, 0.9211, 0.056], ["H", "2i", 0.1141, 0.7861, 0.3714], ["H", "2i", 0.1315, 0.4044, 0.8847], ["H", "2i", 0.1262, 0.8415, 0.6012], ["H", "2i", 0.1657, 0.9575, 0.2952], ["H", "2i", 0.2149, 0.6315, 0.3356], ["H", "2i", 0.2628, 0.5506, 0.4978], ["H", "2i", 0.2781, 0.0744, 0.5391], ["H", "2i", 0.3478, 0.2272, 0.6252], ["H", "2i", 0.3812, 0.9186, 0.3615], ["H", "2i", 0.3576, 0.351, 0.4441], ["H", "2i", 0.358, 0.6359, 0.0037], ["H", "2i", 0.3977, 0.8037, 0.5403], ["H", "2i", 0.3866, 0.6134, 0.1348], ["H", "2i", 0.3562, 0.0447, 0.1918]], "relaxed_in": "r²SCAN+rVV10", "before_relaxation": {"source": "a measured one from the Crystallography Open Database", "space_group": "P-1", "cell": {"a": 5.959, "b": 10.901, "c": 11.29, "alpha": 113.7, "beta": 93.16, "gamma": 91.96}, "sites": [["Na", "2i", 0.1055, 0.3401, 0.1326], ["Na", "2i", 0.3202, 0.1507, 0.8528], ["C", "2i", 0.2269, 0.7569, 0.5413], ["C", "2i", 0.2327, 0.6433, 0.5864], ["C", "2i", 0.4169, 0.6567, 0.6922], ["P", "2i", 0.3931, 0.5045, 0.7291], ["P", "2i", 0.4106, 0.8101, 0.8422], ["O", "2i", 0.0727, 0.9784, 0.147], ["O", "2i", 0.0879, 0.3268, 0.9071], ["O", "2i", 0.1729, 0.8299, 0.8843], ["O", "2i", 0.218, 0.531, 0.8278], ["O", "2i", 0.2202, 0.9502, 0.3768], ["O", "2i", 0.3187, 0.3839, 0.6018], ["O", "2i", 0.3406, 0.1382, 0.6317], ["O", "2i", 0.3591, 0.3336, 0.349], ["O", "2i", 0.3737, 0.5139, 0.2212], ["O", "2i", 0.3751, 0.6828, 0.0996], ["O", "2i", 0.405, 0.1931, 0.065], ["O", "2i", 0.4716, 0.9291, 0.7967], ["N", "2i", 0.1233, 0.704, 0.4055], ["H", "2i", 0.0067, 0.0417, 0.1439], ["H", "2i", 0.0125, 0.3345, 0.5982], ["H", "2i", 0.0463, 0.6742, 0.1015], ["H", "2i", 0.0878, 0.6345, 0.6182], ["H", "2i", 0.1027, 0.9302, 0.0761], ["H", "2i", 0.1106, 0.7713, 0.3804], ["H", "2i", 0.1322, 0.3927, 0.8974], ["H", "2i", 0.1395, 0.8277, 0.5977], ["H", "2i", 0.1775, 0.9659, 0.3163], ["H", "2i", 0.21, 0.6437, 0.3533], ["H", "2i", 0.2506, 0.5607, 0.5116], ["H", "2i", 0.2802, 0.0862, 0.5632], ["H", "2i", 0.3406, 0.2083, 0.6229], ["H", "2i", 0.3453, 0.9234, 0.3631], ["H", "2i", 0.3656, 0.3598, 0.4281], ["H", "2i", 0.3694, 0.6341, 0.0225], ["H", "2i", 0.3787, 0.7942, 0.545], ["H", "2i", 0.3824, 0.6271, 0.1307], ["H", "2i", 0.3913, 0.057, 0.1976]]}}, "notes_on_the_results": {"notes": ["DFT reaches this structure both by itself and after a learned potential has taken the relaxation's first steps. No distortion of lower symmetry was looked for, except any that an order of spins or orbitals brings, so the crystal may be unstable against one.", "Through its 6 O, Na1 shares an edge with 1 Na, and corners with 4 P. Through its 6 O, Na2 shares an edge with 1 Na, and corners with 2 P. Through its 3 O, P1 shares corners with 2 Na. Through its 3 O, P2 shares corners with 4 Na. That count leaves out C and N.", "The strongest bonds, judged by their lengths, form chains and separate H₂O groups, and the shortest contact between those is O–H at 1.68 Å. That joins two of one kind of part, and not parts of different kinds. Between atoms other than H it is O–O at 2.66 Å.", "The formation energy is relative to bcc Na, graphite, black P (measured enthalpies usually start from red P or else from white P, which lies higher), O₂ molecules, N₂ molecules and H₂ molecules.", "The relaxed crystal is itself among the listed phases, and the Materials Project or the COD lists a sample in its space group.", "No moments survive from a start with parallel spins.", "The band gap is indirect, from the zone-boundary point k = (0.5, 0, 0) to Γ. The least direct gap lies at Γ. Here k is in the reciprocal axes of the conventional cell."]}, "run_times": {"relaxation_and_ground_state": ["The learned potential PET-MAD, first guess at the structure, which DFT may not use (78 atoms): 41 s on 4 vCPUs (AMD EPYC).", "r²SCAN+rVV10 single point, 2 runs (78 atoms, 16 k-points, spin-polarised): 14 to 19 s each on 16 vCPUs (AMD EPYC).", "r²SCAN+rVV10 relaxation, 4 runs (78 atoms): from 24 s (12 k-points, 8 steps) to 36 s (16 k-points, 10 steps) on 16 vCPUs (AMD EPYC), summing to 1.9 min.", "r²SCAN+rVV10 single point with band energies, 2 runs (78 atoms, 16 k-points): 17 s (bands at 15 k-points) and 45 s (bands at 81 k-points) on 16 vCPUs (AMD EPYC).", "Together these used 59 vCPU-minutes."]}}